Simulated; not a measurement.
{"material": "amorphous Ge₂₅Te₇₅", "nominal_atomic_percent": {"Ge": 25.0, "Te": 75.0}, "how_its_cells_were_made": "A learned potential (a NEP) cooled 6 melts of about 100 atoms (starting temperature 1200 K) at 0.7 K/ps, under 0.3 GPa, and another, PET-MAD, annealed them. VASP, in r²SCAN+rVV10 without spin, then relaxed each glass's atoms and volume at 0 K. The melts were cooled under a load, which was chosen to bring six trial glasses near their measured densities. So fast a quench leaves more disorder than a real glass has, and the composition may really crystallise or unmix.", "cell": "Number 6 of 6. One cell's values scatter about the glass's.", "atoms_in_the_cell": {"Ge": 25, "Te": 75}, "structure": {"method": "A learned potential's quench, last relaxed in r²SCAN+rVV10 by our DFT code.", "cubic_cell_side_angstrom": 15.192, "positions_angstrom": {"Ge": [[13.5, 7.53, 1.87], [14.1, 11.19, 9.03], [11.94, 4.49, 7.75], [7.31, 8.66, 8.45], [7.96, 4.73, 9.94], [2.1, 11.3, 3.05], [3.89, 4.0, 4.95], [5.1, 2.24, 8.09], [2.02, 6.65, 12.0], [7.04, 4.86, 0.77], [13.99, 4.57, 10.67], [4.89, 13.93, 1.55], [4.55, 11.45, 9.09], [7.95, 3.44, 6.38], [2.0, 13.73, 9.12], [12.84, 14.53, 14.11], [15.05, 7.16, 7.93], [9.24, 10.27, 1.11], [6.05, 6.62, 3.86], [12.85, 0.91, 10.18], [8.03, 9.85, 4.9], [10.81, 4.79, 0.69], [8.18, 10.94, 8.78], [1.49, 11.64, 6.38], [2.19, 1.73, 0.52]], "Te": [[12.97, 0.94, 2.61], [10.22, 10.19, 3.52], [7.18, 8.72, 0.82], [8.62, 12.77, 0.29], [3.8, 13.23, 7.24], [12.91, 2.3, 13.98], [6.76, 13.48, 3.33], [11.47, 15.1, 6.08], [10.44, 11.25, 9.97], [10.4, 2.3, 0.17], [11.77, 4.52, 5.18], [1.33, 12.88, 14.09], [3.08, 15.16, 13.7], [3.66, 11.69, 1.0], [5.92, 4.77, 8.26], [5.69, 14.22, 14.24], [8.45, 7.28, 10.37], [13.81, 7.17, 13.11], [3.87, 6.52, 5.58], [14.78, 14.18, 12.16], [13.16, 7.86, 4.71], [0.7, 7.09, 5.18], [12.79, 11.97, 0.38], [11.26, 9.71, 14.75], [6.63, 12.16, 10.43], [4.71, 8.99, 8.2], [12.23, 8.78, 11.43], [0.14, 10.04, 1.8], [12.52, 6.83, 8.83], [0.84, 9.41, 8.92], [10.18, 2.14, 4.86], [9.59, 12.32, 12.7], [7.93, 0.95, 10.66], [12.14, 10.86, 7.3], [13.16, 4.85, 1.74], [1.12, 8.79, 13.11], [4.52, 1.19, 10.43], [3.6, 0.72, 2.53], [4.87, 6.15, 1.43], [1.86, 1.05, 9.74], [6.31, 3.62, 4.11], [4.07, 3.23, 14.29], [14.7, 14.53, 0.96], [11.49, 2.88, 11.56], [4.58, 7.05, 11.83], [14.81, 13.53, 8.05], [2.8, 2.5, 6.82], [4.06, 9.59, 12.74], [3.22, 9.98, 4.95], [1.09, 7.42, 2.2], [0.1, 3.89, 4.6], [1.31, 5.59, 9.63], [1.0, 13.29, 4.24], [13.85, 10.59, 4.99], [13.92, 2.83, 8.47], [10.43, 6.27, 13.74], [9.9, 3.19, 8.84], [13.54, 11.4, 11.63], [6.5, 2.37, 0.15], [1.15, 4.98, 13.88], [8.99, 5.27, 2.49], [7.71, 11.96, 6.43], [14.76, 1.18, 4.71], [2.27, 4.06, 2.84], [2.69, 11.85, 10.89], [10.71, 13.94, 1.81], [10.04, 15.03, 12.27], [8.45, 0.43, 2.79], [8.43, 7.69, 6.32], [7.02, 0.97, 6.96], [10.84, 14.93, 8.69], [7.48, 3.39, 12.15], [7.64, 6.16, 13.71], [0.46, 2.9, 12.23], [5.96, 9.65, 3.2]]}}, "density": {"method": "The volume that VASP's r²SCAN+rVV10 gave after the learned potential's quench.", "known_error": "It was about 4% under the measured density in 32 chalcogenide glasses and films.", "g_per_cm3": 5.39}, "thermal_conductivity": {"method": "Calculated by the harmonic theory of Allen and Feldman, in r²SCAN+rVV10 without spin, by our plane-wave PAW DFT code. That relaxed the cell's atoms again at its volume, to 0.003 eV/Å, and found its force constants by perturbation theory, at 300 eV and Γ. They were interpolated to 4×4×4 wavevectors. The long-ranged forces of the Born charges are left out in this cell, where the filled and empty levels at that k-point, which may be a defect's, lie within 0.5 eV, and the levels there are smeared by 0.05 eV. A mode's diffusivity sums its couplings to the others by the heat flux, and we gave that sum's delta function a Gaussian's standard deviation of 0.27 meV, which is four spacings of the lower half of the modes. The modes have Bose–Einstein statistics, and the structure is frozen at every temperature. Anharmonicity, the long free paths of sound waves, any electrons' heat and a film's interfaces are left out.", "known_error": "It usually reads low, and it failed its check on changes. For about 35 chalcogenide glasses and films at room temperature, it gave a median of about 0.75 of the measured value, and 0.6 to 1.15 for eight in ten. Most bulk selenides read about 0.7, as did Ge₂Sb₂Te₅, the best-measured film, while one laboratory's films and two Te-rich glasses mostly read high. It followed the changes among bulk Ge–Ga–Se glasses, but among like tellurides it did worse than assuming none. Other temperatures are unchecked, and many such glasses soften or crystallise below 600 K.", "at_300_k_w_per_m_k": 0.124, "along_x_y_and_z_at_300_k_w_per_m_k": [0.127, 0.126, 0.12], "by_temperature_w_per_m_k": {"100 K": 0.118, "150 K": 0.121, "200 K": 0.123, "250 K": 0.124, "300 K": 0.124, "400 K": 0.124, "500 K": 0.125, "600 K": 0.125}}, "run_times": ["r²SCAN+rVV10 relaxation, perturbation theory and Allen–Feldman sums in our DFT code (100 atoms): 3,384 s on 16 vCPUs (AMD EPYC)."]}